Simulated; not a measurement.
{"formula": "W3MoSe4S4", "space_group": "P-6m2", "property": "electronic permittivity and Born charges", "method": {"name": "HSE06 perturbation theory, with the ions held, on the structure from r²SCAN+rVV10", "program": "dft", "known_error": "In our tests of HSE06 on 19 crystals without moments, the electronic permittivity was typically 2% from the measured one, and at worst 35% too low."}, "notes": ["The indices and the reflectance, at normal incidence, hold well below the gap and above the vibrations, and the polarisability is by Clausius and Mossotti's relation. A single permittivity is a mean over directions, and the single index and the reflectance follow from the mean electronic permittivity. The principal indices are listed lowest first, and the birefringence is their spread.", "Tensors have x along a and y in the plane of a and b, and a Born tensor is that of the atom at its site's listed position, with a row for each direction of the field. An element's sites are numbered in the structure's order.", "The structure's stability wasn't tested in HSE06.", "The values leave out spin–orbit coupling.", "The remaining notes are on the crystal's structure and ground state.", "With spin–orbit coupling a gap in r²SCAN+rVV10 is usually too narrow, so it needn't be nearer the real one than the gap without."], "caution": "Some of these results are doubtful; see the notes after them.", "structure": {"cell": {"a": 3.232, "c": 25.639}, "sites": [["W", "1a", 0, 0, 0], ["W", "2h", "1/3", "2/3", 0.2501], ["Mo", "1b", 0, 0, 0.5], ["Se", "2h", "1/3", "2/3", 0.0659], ["Se", "2h", "1/3", "2/3", 0.4344], ["S", "2g", 0, 0, 0.19], ["S", "2g", 0, 0, 0.3103]], "relaxed_in": "r²SCAN+rVV10", "starting_structure": "a calculated one from the Alexandria database"}, "values": {"electronic_permittivity": 11.2, "refractive_index": 3.34, "principal_refractive_indices": [2.388, 3.727, 3.727], "birefringence": 1.34, "reflectance_below_the_gap": 0.291, "electronic_polarisability_Å3_per_formula_unit": 42.8, "electronic_permittivity_tensor": [[13.9, 0, 0], [0, 13.9, 0], [0, 0, 5.7]], "born_charges_e": [{"site": "W1", "mean": -1.01, "tensor": [[-1.27, 0, 0], [0, -1.27, 0], [0, 0, -0.5]]}, {"site": "W2", "mean": -0.45, "tensor": [[-0.48, 0, 0], [0, -0.48, 0], [0, 0, -0.4]]}, {"site": "Mo", "mean": -1.43, "tensor": [[-1.86, 0, 0], [0, -1.86, 0], [0, 0, -0.59]]}, {"site": "Se1", "mean": 0.5, "tensor": [[0.63, 0, 0], [0, 0.63, 0], [0, 0, 0.24]]}, {"site": "Se2", "mean": 0.71, "tensor": [[0.93, 0, 0], [0, 0.93, 0], [0, 0, 0.29]]}, {"site": "S1", "mean": 0.23, "tensor": [[0.24, 0, 0], [0, 0.24, 0], [0, 0, 0.22]]}, {"site": "S2", "mean": 0.23, "tensor": [[0.24, 0, 0], [0, 0.24, 0], [0, 0, 0.21]]}]}, "ground_state": {"method": "r²SCAN+rVV10", "program": "dft", "energy_above_hull_meV_per_atom": 14, "magnetic_order": "none"}, "notes_on_the_results": {"notes": ["Those differ slightly, which adds to the error of any difference between the runs, and can by itself fail a check.", "The field's k-mesh was a little too coarse. So HSE06's response is corrected by two thirds of the change that r²SCAN shows from that mesh to a converged one, since HSE06's electronic permittivity changed by about that share in our tests. Uncorrected, the mean electronic permittivity is 11.05.", "Where the gap without exact exchange is narrow or closed, as it is here, HSE06's electronic permittivity can be far off.", "The remaining notes are on the crystal's structure and ground state.", "The crystal's relaxation began in space group P3m1 with 12 atoms in the primitive cell, and ended within 0.03 Å of the higher symmetry of space group P-6m2.", "At its size, the gap in r²SCAN+rVV10 is typically 20 to 40% too narrow, by our tests, and can be under half the real one."]}, "run_times": {"this_property": ["HSE06 single point (12 atoms, 49 k-points): 15 s on 16 vCPUs (AMD EPYC).", "HSE06 DFPT permittivity and Born charges with their ground state (12 atoms, 49 k-points): 5.2 min on 32 vCPUs (Intel Xeon).", "r²SCAN DFPT permittivity and Born charges with their ground state (12 atoms, 49 k-points): 3.6 min on 4 vCPUs (Intel Xeon).", "r²SCAN DFPT permittivity and Born charges with their ground state (12 atoms, 200 k-points, further k-points of its own for the field's response): 44 s on 16 vCPUs (AMD EPYC).", "Together these used 3.3 vCPU-hours."]}}